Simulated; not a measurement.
{"formula": "Cs2K3CuSb2", "space_group": "R-3m", "property": "Bader charges", "method": {"name": "r²SCAN+rVV10, with Bader's analysis of the density", "program": "our DFT code", "known_error": "In our tests on over 100 crystals, our DFT code's and VASP's mean charges of an element differed by 0.01 e in the median, and by about 0.3 e at most, in perchlorates, where our DFT code's match a calculation with all the electrons."}, "notes": ["A Bader charge is not an oxidation state: in a salt it's usually smaller, and in an alloy it also counts how the atoms share the space.", "Our own script averages the atoms' charges, and gives any maximum of the density on a bond between two like atoms of a non-metal or metalloid to those atoms.", "The values leave out spin–orbit coupling.", "The remaining notes are on the crystal's structure and ground state.", "The gap in r²SCAN+rVV10 is typically 20 to 30% too narrow, by our tests.", "With spin–orbit coupling a gap in r²SCAN+rVV10 is usually too narrow, so it needn't be nearer the real one than the gap without."], "values": {"mean_charges_e": {"Cs": 0.65, "K": 0.73, "Cu": -0.31, "Sb": -1.59}, "mean_basin_volumes_Å3": {"Cs": 38.7, "K": 25.1, "Cu": 23.5, "Sb": 62.7}}, "structure": {"cell": {"a": 6.11, "c": 27.984}, "sites": [["Cs", "6c", 0, 0, 0.1418], ["K", "3a", 0, 0, 0], ["K", "6c", 0, 0, 0.2858], ["Cu", "3b", 0, 0, 0.5], ["Sb", "6c", 0, 0, 0.4107]], "relaxed_in": "r²SCAN+rVV10", "starting_structure": "a calculated one from the Open Quantum Materials Database"}, "ground_state": {"method": "r²SCAN+rVV10", "program": "our DFT code", "energy_above_hull_meV_per_atom": 24, "magnetic_order": "none"}, "run_times": {"this_property": ["Our DFT code, r²SCAN+rVV10 single point with Bader charges (8 atoms, 196 k-points): 49 s on 4 vCPUs (Intel Xeon)."]}}